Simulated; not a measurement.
{"formula": "TiSiS", "space_group": "P4/nmm", "property": "plasma frequency and Fermi velocity", "method": {"name": "r²SCAN", "program": "The DFT code and BoltzTraP2 26.3.1", "known_error": "In our tests on 28 metals, its plasma frequencies missed the measured ones by 13% in the median and were mostly too high, most of all in the magnets Fe and FeSn, at 1.7 and 2.6 times the measured."}, "notes": ["BoltzTraP2 interpolated the bands from 10150 irreducible k-points. The sums over the Fermi surface are at 300 K, without spin–orbit coupling. The plasma frequency is Drude's, unscreened. All electrons are taken to have one mean free path λ, which isn't calculated. Correlations that make electrons heavier are left out."], "values": {"plasma_frequency_eV": 2.26, "rms_fermi_velocity_1e5_m_per_s": 3.75, "resistivity_times_mean_free_path_1e-16_ohm_m2": 39.4, "lowest_plasma_frequency_eV": 0.97, "highest_plasma_frequency_eV": 2.68, "resistivity_times_mean_free_path_along_best_axis_1e-16_ohm_m2": 28.8, "resistivity_times_mean_free_path_along_worst_axis_1e-16_ohm_m2": 148}, "structure": {"origin_choice": 2, "cell": {"a": 3.415, "c": 7.655}, "sites": [["Ti", "2c", 0.25, 0.25, 0.2691], ["Si", "2a", 0.75, 0.25, 0], ["S", "2c", 0.25, 0.25, 0.6219]], "relaxed_in": "r²SCAN", "starting_structure": "a calculated one from the Alexandria database"}, "ground_state": {"method": "r²SCAN", "program": "dft", "energy_above_hull_meV_per_atom": 40, "magnetic_order": "none"}, "notes_on_the_results": {"notes": ["The plasma frequency is 2.68 eV in the ab plane and 0.97 along c, with a root mean square of 2.26. On their own k-mesh, these sums have 0.21 states per eV and atom at the Fermi level.", "The resistivity times λ is 28.8 × 10⁻¹⁶ Ω m² in the ab plane and 148 along c, with a harmonic mean of 39.4."]}, "run_times": {"this_property": ["r²SCAN single point with band energies, 7 runs (6 atoms, 486 k-points): from 8 s (bands at 92 k-points) to 16 s (bands at 320 k-points) on 4 vCPUs (AMD EPYC), summing to 85 s.", "r²SCAN single point with band energies, 8 runs (6 atoms, 486 k-points): from 9 s (bands at 544 k-points) to 27 s (bands at 2,538 k-points) on 16 vCPUs, summing to 1.8 min.", "BoltzTraP2, band interpolation and Boltzmann transport, 4 runs (6 atoms): from 3 s (3 bands, 92 irreducible k-points) to 11 s (3 bands, 1,365 irreducible k-points) on 4 vCPUs (AMD EPYC), summing to 21 s.", "BoltzTraP2, band interpolation and Boltzmann transport, 2 runs (6 atoms, 4 bands): 72 s (3,654 irreducible k-points) and 10 min (10,150 irreducible k-points) on 32 vCPUs (AMD EPYC).", "Together these used 6.6 vCPU-hours."]}}